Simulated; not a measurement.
{"title": "Diffusion of Rh through HfN, by Hf vacancies", "series": ["Guests in HfN, on the Hf site", "Rh in conducting nitrides, on a metal's site"], "method": "Plane-wave PAW DFT in our DFT code, in a neutral periodic cell of the ideal crystal, of fixed size, at 0 K, with no zero-point energy or spin–orbit coupling. The learned potential PET-OMat-S 1.0 proposed starting structures, and gives none of the values. r²SCAN relaxed them with quicker settings: a 2×2×2 k-mesh, a smearing of 0.2 eV, coarser grids, larger cores for a host's late metals, and plane waves that fade out around 390 eV. r²SCAN's energies are single points at those structures, on a 6×6×6 mesh (interpolated from a coarser one) with that cutoff at 510 eV and a search for lower electronic and magnetic states, and are extrapolated from a smearing of 0.1 eV to none. PBEsol, RPBE and optB86b-vdW gave single points on the coarse mesh, with spin only where r²SCAN has moments and with those structures stretched to each one's own lattice, and take r²SCAN's correction for the mesh.", "search": "The potential found 8 forms and tried 75 paths between them. r²SCAN then made 14 relaxations, screened the saddles that could matter by single points, and made 18 climbing-image elastic bands, from bent starts. No saddle's vibrations were calculated. The search allows one vacancy, within 5.8 Å of the guest, and at most one host atom on a wrong site, so it leaves out clusters of vacancies. This is diffusion through the perfect lattice, while in a real film grain boundaries are often much faster.", "definitions": "The migration barrier is the highest saddle of the lowest path found on which the guest can travel without end, over the defect's lowest form. The pair has to travel as a whole, so the vacancy must also get round the guest, or leave it and come back. A binding energy is positive where the two attract. The activation energies are the highest saddle over the lone guest on its site, with and without the cost of making the vacancy, and hold at low temperature while few guests are paired. But where a vacancy costs less than the binding energy, most guests on these sites are paired in equilibrium, so the one with equilibrium vacancies counts from the pair, and equals the migration barrier. Clusters aren't allowed for. A guest that prefers another sort of site has to pay that difference too. A removed host atom goes to a reservoir at either of two limits. Each is where the host meets that pure element (hexagonal close-packed Hf; N₂ gas) or, if that comes first, where the other element's vacancies cost nothing. Each method has its own limits, which are named as in r²SCAN. These are outer bounds, which ignore antisites, the host's other compounds and any that the guest would form. A relaxation volume is by how much the defect would swell a free crystal, and directions are on the conventional cell's three axes.", "known_errors": "Against measurements, the main method's activation energies with equilibrium vacancies, taken at a pure element's chemical potential or midway between the two and not at these records' narrower limits, were 51% off on average (2.25 eV, and at worst 101% too high, for Mo in MoSi₂) for 10 cases in TiC, ZrC, NbC, NiAl, MoSi₂, TiSi₂, CoSi₂ and TiN, and 9 were too high. That misses our mark for the values. The other functionals erred alike. The cell's size and the search's limits explain a part. The rest, which wasn't tested, is probably that real samples are off stoichiometry, and diffuse by clusters of defects or along boundaries. So diffusion in a real film may be many decades faster. The barrier wasn't checked apart from the other terms. In tests, a final mesh 1.6 times as dense moved 9 barriers by 0.01 eV on average (0.4% of their size, and 0.03 eV at most), and 21 vacancies' formation energies by 0.03 eV on average (1.4% of their size, and 0.13 eV at most). Cells of twice the size moved 14 barriers by 0.09 eV on average (3.0% of their size, and 0.39 eV at most), and 12 vacancies' formation energies by 0.07 eV on average (2.3% of their size, and 0.29 eV at most). VASP in our DFT code's place moved 7 barriers by 0.01 eV on average (0.3% of their size, and 0.02 eV at most), and 4 vacancies' formation energies by 0.01 eV on average (0.3% of their size, and 0.02 eV at most). The search can miss a lower path or form. Of 53 routes that a test searched again, twice as hard and with other potentials, 4 ended with a saddle or a resting form over 0.1 eV lower, and 2 with one that much higher, by up to 23% of the barrier. Binding energies are less sure in proportion. The denser mesh moved 7 of them by 0.03 eV on average (9% of their size, and 0.06 eV at most), and the larger cells moved 10 by 0.04 eV (10%, and 0.14 eV at most).", "host": {"name": "HfN", "structure": "rock salt", "space_group": "Fm-3m (225)", "r²SCAN lattice constants, Å": [4.526, 4.526, 4.526], "r²SCAN bulk modulus, GPa": 282, "supercell": "128 sites, at least 12.8 Å from their images", "formation energy, eV per atom": {"r²SCAN": -1.88, "PBEsol": -1.88, "RPBE": -1.46, "optB86b-vdW": -1.88}, "r²SCAN mean Bader charges, e": {"Hf": 2.02, "N": -2.02}, "r²SCAN chemical potentials, in eV from the pure elements'": {"Hf-rich (where N vacancies cost nothing)": {"Hf": -0.43, "N": -3.33}, "N-rich (where Hf vacancies cost nothing)": {"Hf": -1.31, "N": -2.44}}}, "values": {"migration barrier, eV": {"r²SCAN": 2.79, "PBEsol": 2.86, "RPBE": 2.58, "optB86b-vdW": 2.8}, "vacancy's formation energy, eV": {"against pure Hf": {"r²SCAN": 1.31, "PBEsol": 2.24, "RPBE": 1.14, "optB86b-vdW": 1.97}, "Hf-rich (where N vacancies cost nothing)": {"r²SCAN": 0.89, "PBEsol": 1.9, "RPBE": 0.77, "optB86b-vdW": 1.66}, "N-rich (where Hf vacancies cost nothing)": {"r²SCAN": 0.0, "PBEsol": 0.0, "RPBE": 0.0, "optB86b-vdW": 0.0}}, "activation energy with equilibrium vacancies, eV": {"Hf-rich (where N vacancies cost nothing)": {"r²SCAN": 3.77, "PBEsol": 4.77, "RPBE": 3.38, "optB86b-vdW": 4.49}, "N-rich (where Hf vacancies cost nothing)": {"r²SCAN": 2.88, "PBEsol": 2.87, "RPBE": 2.61, "optB86b-vdW": 2.83}}, "binding energy of the lowest pair, eV": {"r²SCAN": -0.09, "PBEsol": -0.01, "RPBE": -0.02, "optB86b-vdW": -0.02}, "activation energy at a fixed concentration of vacancies, eV": {"r²SCAN": 2.88, "PBEsol": 2.87, "RPBE": 2.61, "optB86b-vdW": 2.83}, "the path's highest hop that moves the guest": {"in which": "the guest moves 1.53 Å", "its top over the lowest pair, eV": {"r²SCAN": 0.87, "PBEsol": 1.01, "RPBE": 0.83, "optB86b-vdW": 0.93}}, "directions": "That barrier is for travel in all three dimensions.", "agreement": "r²SCAN, PBEsol, RPBE and optB86b-vdW put the migration barrier from 2.58 to 2.86 eV, a spread of 10% of r²SCAN's value."}, "rates": {"about": "Each is log₁₀ of a rate in s⁻¹, as ν exp(−E/kT) with that functional's energy. ν is 2.7 THz, the frequency in a sine-shaped well of the limiting hop's r²SCAN height, length and mass. That leaves out the entropy and the number of equivalent hops, which can add two or more decades, and an error of 0.1 eV is 0.75 decades at 400 °C.", "one pair's passages over the highest saddle": {"100 °C": {"r²SCAN": -25.3, "PBEsol": -26.2, "RPBE": -22.5, "optB86b-vdW": -25.4}, "400 °C": {"r²SCAN": -8.5, "PBEsol": -9.0, "RPBE": -6.9, "optB86b-vdW": -8.6}, "800 °C": {"r²SCAN": -0.7, "PBEsol": -1.0, "RPBE": 0.3, "optB86b-vdW": -0.7}}}, "the lowest form, in r²SCAN": {"form": "The guest lies off the sites, 0.73 Å from the nearest. Empty sites: Hf (0.7 Å from the guest), Hf (4.9 Å from the guest).", "guest's nearest atoms' distances, Å": {"N": [2.05, 2.07, 2.53, 2.54], "Hf": [2.56]}, "guest's Bader charge, e": -0.11, "guest's Bader volume, Å³": 15.6, "guest's moment, μB": 0.0, "relaxation volume, Å³": 1.2, "atoms around the guest (x y z from it, Å)": "N 0.02 -0.57 1.97; N 0.02 1.98 -0.60; N -2.40 -0.54 -0.59; N 2.42 -0.54 -0.56; Hf 0.08 1.79 1.83; Hf -2.20 -0.48 1.69; Hf -2.20 1.71 -0.52; Hf 2.24 -0.44 1.74; Hf 2.24 1.71 -0.57; N 0.02 -2.89 -0.56; N 0.01 -0.53 -2.91; Hf 0.02 -2.73 1.68; Hf 0.01 1.71 -2.78; N 2.28 1.78 1.67; N -2.24 1.78 1.76"}, "the highest saddle, in r²SCAN": {"on a hop in which": "an atom of Hf moves 2.97 Å", "that atom's nearest atoms' distances, Å": {"N": [1.97, 2.09, 2.1]}, "guest's nearest atoms' distances, Å": {"N": [2.02, 2.15, 2.34], "Hf": [2.6]}, "guest's Bader charge, e": -0.25, "guest's Bader volume, Å³": 15.7, "guest's moment, μB": 0.0, "relaxation volume, Å³": 5.7, "atoms around the guest (x y z from it, Å)": "N -0.19 -1.97 0.41; N -0.20 0.62 -2.05; N 2.22 0.61 0.43; Hf -0.21 -1.74 -1.91; Hf 2.07 -1.69 0.38; N -2.63 0.68 0.34; Hf -1.51 1.18 2.04; Hf 2.05 0.56 -1.86; N -0.33 2.81 0.42; Hf -2.38 -1.60 0.41; N 0.04 0.39 2.97; Hf -2.41 0.55 -1.87; Hf -0.18 -1.71 2.60; N 2.08 -1.72 -1.90; Hf -0.22 2.81 -1.87; Hf 1.90 2.78 0.46; Hf 2.09 0.60 2.63"}, "path": {"about": "Energies here are r²SCAN's with the quicker settings, over form A, which is the lowest with the final ones. These hops can be repeated without end, and each round advances the guest by 1.6 Å along [1 1 0] on average.", "forms": {"A": {"energy, eV": 0.0, "form": "The guest lies off the sites, 0.73 Å from the nearest. Empty sites: Hf (0.7 Å from the guest), Hf (4.9 Å from the guest)."}, "B": {"energy, eV": 0.03, "form": "The guest lies off the sites, 0.83 Å from the nearest. Empty sites: Hf (0.8 Å from the guest), Hf (2.4 Å from the guest)."}, "C": {"energy, eV": 0.32, "form": "The guest lies off the sites, 0.7 Å from the nearest. Empty site: Hf (3.3 Å from the guest)."}}, "hops": [{"from": "B", "to": "B", "in which": "the guest moves 1.53 Å", "top, eV": 0.78}, {"from": "B", "to": "C", "in which": "the guest moves 1.09 Å", "top, eV": 0.34}, {"from": "C", "to": "C", "in which": "an atom of Hf moves 2.97 Å", "top, eV": 2.7}, {"from": "C", "to": "B", "in which": "the guest moves 1.09 Å", "top, eV": 0.34}]}, "run_times": ["r²SCAN relaxation of the perfect supercell, in our DFT code (128 atoms): 129 s on 16 vCPUs (AMD EPYC).", "r²SCAN single points at the full cutoff, on the fine mesh with a search for lower electronic states, and on the coarse mesh, in our DFT code, 9 runs (127 to 128 atoms): 48 to 65 s each on one H100.", "single points in PBEsol, RPBE, optB86b-vdW, in our DFT code, 2 runs (127 to 128 atoms): 206 to 272 s each on 8 vCPUs (AMD EPYC).", "relaxations of a reference crystal or molecule in each functional, in our DFT code, 8 runs (1 to 2 atoms): 7 to 22 s each on 8 vCPUs (AMD EPYC).", "a search for forms and paths with the learned potential PET-OMat-S 1.0, which only proposes structures (127 atoms): 519 s on 8 vCPUs (Intel Xeon).", "a stretch of the search for the lowest path, which is many r²SCAN relaxations and elastic bands, in our DFT code (127 atoms): 448 s on one H100.", "single points in PBEsol, RPBE, optB86b-vdW, in our DFT code, 2 runs (127 to 128 atoms): 13 to 59 s each on one H100.", "a search for single sites' forms with the learned potential PET-OMat-S 1.0, which only proposes structures, 2 runs (127 to 128 atoms): 164 to 274 s each on 4 vCPUs (AMD EPYC, Intel Xeon).", "r²SCAN relaxations of one site, in our DFT code, 2 runs (127 to 128 atoms): 121 to 2,456 s each on 8 vCPUs (AMD EPYC, AMD EPYC 9755).", "r²SCAN single points at the full cutoff, on the fine mesh with a search for lower electronic states, and on the coarse mesh, in our DFT code (127 atoms): 830 s on 32 vCPUs (Intel Xeon)."]}